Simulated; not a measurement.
{"material": "amorphous Sn₄₉Zn₃₂In₁₉ oxide", "family": "amorphous oxide semiconductors", "design": {"base": "Sn", "second": "Zn", "second_percent": 32, "third": "In", "third_percent": 19, "fourth": null, "fourth_percent": 0}, "nominal_atomic_percent": {"In": 7.35, "O": 61.32, "Sn": 18.96, "Zn": 12.38}, "method": "One cell of this glass, which learned potentials quenched from the melt and DFT then relaxed. One cell's values scatter about the glass's. Springs kept the hot anions from pairing. So fast a quench leaves more disorder than a real glass has, and the composition may really crystallise or unmix. VASP then calculated the cells in r²SCAN+rVV10 at one k-point, without spin. A cell counts as relaxed if no force is over 0.15 eV/Å. A learned potential proposes how the ions follow a strain or a field, and directions in which it slides are pinned. That can leave one cell's modulus a fifth too high. The moduli are Voigt's averages, an upper bound. Neighbours are counted within 1.32 times the cation's usual distance to its three nearest anions, and their means are over the cations. The mean bond length averages each kind of bond's median. The formation energy is from the elements' crystals and molecules, whose runs had their own cutoff and k-meshes, with no correction. The electrons' responses are plain r²SCAN's. ε∞ is from our DFT code, by perturbation theory on a 3×3×3 mesh, with the cells as VASP had relaxed them. The ions' part of κ is VASP's, with Born charges from a finite field at one k-point. The spectrum is VASP's, of independent electrons on a 3×3×3 mesh, with the empty bands raised by HSE06's shift. Tauc's line is fitted where α is 30,000 to 200,000 per cm, and no gap is given where it ends well below the cells' lowest transitions. The index is at 633 nm, from our DFT code's ε∞, with that spectrum's dispersion.", "check_against_measurements": {"summary": "Against measurements on dense films and bulk glasses of oxides and oxynitrides, this method's mean error, and its root-mean-square error in a change, were: density 1% low and 5% (45 cases); Young's modulus 18% low and 21% (29 cases); index 1% high and 3% (34 cases); dielectric constant κ 3% low and 37% (76 cases); Tauc gap 13% low and 23% (31 cases, and 1 with no value). Over amorphous materials of all sorts, they were 1% high and 2% for 50 bond lengths, and 1% high and 13% for 53 coordination numbers. No formation energy or thermal conductivity was compared. Those cases had ε∞ from VASP's finite field at one k-point, so the index and κ with our DFT code's ε∞ haven't been compared with measurements.", "properties": {"density": {"bar": "met", "least_change_taken_as_resolved": "12%"}, "Young's modulus": {"bar": "missed, with an error in a change of 21% (23% among films), against a bar of 11% and 64% for predicting no change", "least_change_taken_as_resolved": "26%"}, "refractive index": {"bar": "missed, with an error in a change of 4.1% among films, against a bar of 3.5% and 19% for predicting no change", "least_change_taken_as_resolved": "7%"}, "dielectric constant κ": {"bar": "missed, with an error in a change of 37% (45% among films), against a bar of 15% and 90% for predicting no change", "least_change_taken_as_resolved": "57%"}, "mean bond length": {"bar": "missed, with an error in a change of 2.7% among films, against a bar of 2% and 22% for predicting no change", "least_change_taken_as_resolved": "4%"}, "mean coordination number": {"bar": "missed, with an error in a change of 13% (15% among films), against a bar of 10% and 69% for predicting no change", "least_change_taken_as_resolved": "17%"}}}, "atoms_in_the_cell": {"In": 6, "O": 60, "Sn": 19, "Zn": 13}, "density_g_per_cm3": 6.227, "youngs_modulus_gpa": 117.566, "mean_coordination": 5.237, "mean_bond_length_angstrom": 2.064, "formation_energy_ev_per_atom": -1.711, "static_dielectric_constant": 13.177, "refractive_index": 2.121, "bulk_modulus_gpa": 106.641, "shear_modulus_gpa": 44.659, "electronic_dielectric_constant": 4.227, "hse06_gap_between_levels_at_gamma_ev": 2.167, "failures": [], "structure_from_the_learned_potential": {"cubic_cell_side_angstrom": 10.842, "positions_angstrom": {"In": [[0.14, 5.717, 10.346], [8.703, 0.037, 0.661], [6.992, 10.073, 5.783], [7.486, 2.01, 7.977], [9.446, 7.326, 6.31], [4.049, 2.434, 3.062]], "O": [[2.421, 9.463, 4.376], [8.444, 3.376, 6.185], [4.2, 0.314, 3.317], [3.013, 0.314, 7.002], [7.927, 8.239, 5.172], [9.908, 4.262, 0.888], [7.384, 1.184, 1.737], [3.936, 6.576, 0.51], [9.66, 2.368, 3.181], [9.036, 6.686, 0.073], [1.544, 9.967, 1.387], [0.417, 0.688, 8.548], [0.564, 0.35, 5.575], [5.633, 8.939, 7.097], [2.453, 8.433, 7.112], [5.016, 0.147, 8.985], [4.491, 6.174, 7.447], [4.246, 3.951, 9.908], [10.295, 9.857, 10.369], [4.421, 8.985, 1.638], [3.427, 2.849, 5.088], [0.991, 7.467, 0.126], [1.941, 1.916, 2.615], [0.149, 3.077, 6.357], [2.213, 7.141, 2.465], [6.444, 2.3, 9.807], [1.649, 4.312, 0.552], [2.411, 6.134, 5.163], [2.553, 1.762, 10.175], [8.466, 3.738, 8.94], [5.661, 5.433, 5.111], [7.112, 7.062, 2.253], [10.156, 5.43, 5.865], [0.067, 7.935, 4.91], [4.925, 8.103, 4.66], [8.694, 0.995, 9.559], [7.569, 6.593, 7.212], [2.347, 5.719, 8.935], [8.356, 4.604, 3.611], [5.838, 2.971, 7.135], [7.2, 4.219, 1.272], [4.736, 1.436, 1.186], [10.739, 1.607, 0.551], [0.532, 4.489, 3.424], [8.262, 0.272, 7.043], [0.266, 3.82, 9.096], [4.664, 8.204, 9.463], [9.455, 9.625, 2.167], [6.867, 9.95, 3.557], [9.887, 6.214, 8.449], [2.701, 2.826, 7.67], [6.425, 5.952, 9.88], [7.991, 8.886, 8.986], [5.381, 0.457, 5.759], [6.836, 9.758, 0.602], [10.379, 8.975, 7.281], [3.955, 4.461, 2.829], [6.148, 2.663, 3.95], [2.542, 9.686, 9.856], [9.738, 7.016, 2.715]], "Sn": [[1.278, 1.546, 6.946], [2.281, 3.717, 9.472], [8.223, 8.464, 3.186], [1.085, 9.311, 5.88], [4.31, 1.904, 6.545], [9.499, 10.286, 8.487], [8.06, 6.897, 9.16], [4.421, 6.132, 9.424], [2.705, 8.368, 0.735], [3.781, 9.537, 8.173], [1.167, 0.214, 10.489], [7.635, 2.849, 2.711], [0.485, 3.072, 1.927], [5.694, 10.662, 2.02], [9.792, 4.335, 7.535], [5.804, 7.08, 6.19], [4.605, 1.796, 10.13], [8.56, 5.635, 1.807], [9.933, 3.76, 4.672]], "Zn": [[2.828, 5.393, 1.707], [2.146, 0.032, 3.016], [10.544, 8.415, 1.157], [3.209, 7.589, 4.044], [2.539, 6.408, 7.041], [4.29, 9.958, 4.857], [0.733, 6.445, 3.818], [6.22, 9.474, 9.65], [3.795, 4.818, 4.737], [6.805, 4.08, 10.24], [9.685, 2.725, 10.158], [6.642, 3.867, 5.479], [5.441, 7.348, 1.539]]}}, "structure_relaxed_by_dft": {"cubic_cell_side_angstrom": 10.823, "positions_angstrom": {"In": [[0.149, 5.713, 10.318], [8.696, 0.043, 0.664], [6.993, 10.057, 5.778], [7.466, 2.001, 7.965], [9.434, 7.312, 6.31], [4.04, 2.424, 3.054]], "O": [[2.415, 9.442, 4.375], [8.434, 3.354, 6.176], [4.193, 0.312, 3.317], [3.005, 0.305, 6.98], [7.912, 8.21, 5.17], [9.885, 4.251, 0.883], [7.371, 1.183, 1.743], [3.923, 6.564, 0.511], [9.643, 2.353, 3.185], [9.022, 6.673, 0.072], [1.541, 9.951, 1.384], [0.416, 0.689, 8.528], [0.537, 0.345, 5.558], [5.63, 8.93, 7.094], [2.437, 8.416, 7.106], [5.003, 0.146, 8.968], [4.474, 6.176, 7.432], [4.239, 3.951, 9.885], [10.278, 9.832, 10.349], [4.419, 8.98, 1.622], [3.402, 2.844, 5.074], [0.99, 7.457, 0.11], [1.942, 1.908, 2.601], [0.157, 3.064, 6.347], [2.203, 7.131, 2.453], [6.434, 2.289, 9.79], [1.642, 4.299, 0.549], [2.398, 6.121, 5.147], [2.543, 1.759, 10.161], [8.44, 3.743, 8.919], [5.654, 5.424, 5.1], [7.102, 7.053, 2.25], [10.143, 5.42, 5.857], [0.044, 7.932, 4.89], [4.913, 8.096, 4.661], [8.675, 0.996, 9.545], [7.551, 6.564, 7.204], [2.325, 5.707, 8.917], [8.352, 4.602, 3.614], [5.825, 2.977, 7.13], [7.186, 4.209, 1.275], [4.729, 1.43, 1.181], [10.715, 1.598, 0.557], [0.533, 4.481, 3.413], [8.268, 0.279, 7.024], [0.257, 3.802, 9.078], [4.649, 8.189, 9.447], [9.445, 9.622, 2.177], [6.86, 9.927, 3.555], [9.875, 6.203, 8.429], [2.702, 2.811, 7.666], [6.409, 5.954, 9.87], [7.983, 8.871, 8.96], [5.384, 0.46, 5.769], [6.84, 9.736, 0.605], [10.372, 8.953, 7.281], [3.975, 4.45, 2.808], [6.136, 2.649, 3.958], [2.536, 9.673, 9.83], [9.728, 7.0, 2.701]], "Sn": [[1.282, 1.531, 6.924], [2.27, 3.706, 9.454], [8.222, 8.45, 3.187], [1.078, 9.292, 5.869], [4.305, 1.911, 6.529], [9.487, 10.268, 8.474], [8.046, 6.886, 9.147], [4.408, 6.119, 9.409], [2.701, 8.358, 0.724], [3.775, 9.518, 8.151], [1.163, 0.213, 10.47], [7.62, 2.847, 2.717], [0.479, 3.061, 1.925], [5.689, 10.641, 2.021], [9.777, 4.325, 7.523], [5.8, 7.072, 6.179], [4.594, 1.794, 10.109], [8.542, 5.626, 1.801], [9.926, 3.753, 4.668]], "Zn": [[2.818, 5.376, 1.708], [2.144, 0.023, 3.016], [10.529, 8.407, 1.156], [3.209, 7.575, 4.026], [2.515, 6.394, 7.023], [4.278, 9.951, 4.863], [0.731, 6.45, 3.791], [6.213, 9.455, 9.636], [3.792, 4.821, 4.716], [6.781, 4.075, 10.226], [9.65, 2.73, 10.155], [6.642, 3.872, 5.477], [5.437, 7.344, 1.522]]}}, "run_times": ["r²SCAN response to a field in our DFT code, 4 runs (98 to 103 atoms): 27 to 36 s each on one H100."]}